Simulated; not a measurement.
{"formula": "BiCoO3", "space_group": "P4mm", "property": "band gap", "method": {"name": "HSE06, without phonons or spin–orbit coupling, but for the values that name the coupling", "program": "dft", "known_error": "In our tests on 44 magnetic insulators of 3d metals, HSE06 missed the measured gap, mostly an edge of absorption, by 0.7 eV on average, and was usually too wide."}, "notes": ["Whether the gap is direct is judged in the zone of the magnetic cell, which is twice as large as the crystal's primitive cell and folds its bands.", "Excitations within a partly filled d shell can absorb light far below this gap.", "That is with the moments along c, and is only an estimate, since a magnet's band edges may be other states in the two methods.", "The remaining notes are on the crystal's structure and ground state.", "r²SCAN+U can choose the wrong magnetic order, or give one to a crystal that really has none."], "values": {"band_gap_eV": 2.87, "gap_type": "indirect", "least_direct_gap_eV": 3.24, "band_gap_with_spin_orbit_eV": 2.61, "sizes_of_the_largest_moments_within_atomic_spheres_μB": {"Co": 2.8, "O": 0.37}}, "measured": ["Measured: band gap 1.7 eV (tetragonal perovskite, powder, soft X-ray emission and absorption).", "Measured: ordered moment 3.24 μB (tetragonal, for Co).", "Measured: ordered moment 2.93 μB (tetragonal, for Co, 300 K)."], "structure": {"cell": {"a": 3.723, "c": 4.76}, "sites": [["Bi", "1a", 0, 0, 0], ["Co", "1b", 0.5, 0.5, 0.4265], ["O", "1b", 0.5, 0.5, 0.7932], ["O", "2c", 0.5, 0, 0.2711]], "relaxed_in": "r²SCAN+U (U = 2.3 eV on Co)", "starting_structure": "a calculated one from the Alexandria database"}, "ground_state": {"method": "r²SCAN+U", "program": "dft", "energy_above_hull_meV_per_atom": 42, "band_gap_eV": 2.12, "band_gap_with_spin_orbit_eV": 1.86, "magnetic_order": "antiferromagnetic"}, "notes_on_the_results": {"notes": ["The gap with spin–orbit coupling is HSE06's, less the 0.26 eV that the coupling takes from the gap in r²SCAN+U on this structure."]}, "run_times": {"this_property": ["HSE06 single point with band energies (10 atoms, 54 k-points, bands at 6 k-points, spin-polarised): 22 s on 16 vCPUs (AMD EPYC)."]}}